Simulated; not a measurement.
{"formula": "ZrNi2Zn20", "space_group": "Fd-3m", "property": "electric field gradients and quadrupole couplings", "method": {"name": "r²SCAN", "program": "our DFT code", "known_error": "In our tests on 74 crystals, 83 quadrupole couplings of various elements lay typically 10% from the measured ones, and within 25% four times in five, though small ones can be far off."}, "notes": ["The gradients are for atoms at rest. Vzz is the tensor's principal value of largest size. A coupling is the size of eQVzz/h, for the isotope's tabulated quadrupole moment Q (Stone, IAEA, INDC(NDS)-0833, 2021). A site's number counts its element's sites in the structure's order.", "The gradient at Ni is less sure than the known error says. In our repeats of gradients over 0.3 × 10²¹ V/m² that passed our other checks, our DFT code's and VASP's sizes differed by over a quarter at 17 of 48 sites of Ni and 12 of 44 of Ir, against 4% of all others."], "caution": "Some of these results are doubtful; see the notes after them.", "structure": {"origin_choice": 2, "cell": {"a": 13.714}, "sites": [["Zr", "8a", 0.125, 0.125, 0.125], ["Ni", "16d", 0.5, 0.5, 0.5], ["Zn", "16c", 0, 0, 0], ["Zn", "48f", 0.4881, 0.125, 0.125], ["Zn", "96g", 0.0601, 0.0601, 0.3235]], "relaxed_in": "r²SCAN", "starting_structure": "a calculated one from the Materials Project"}, "values": {"sites": {"Zr": {"Vzz_1e21_V_per_m2": 0.0}, "Ni": {"Vzz_1e21_V_per_m2": -3.46, "asymmetry": 0.0, "isotope": "61Ni", "quadrupole_coupling_size_MHz": 13.5, "highest_NQR_line_MHz": 6.77}, "Zn1": {"Vzz_1e21_V_per_m2": -6.25, "asymmetry": 0.0, "Vzz_axis": "along ⟨111⟩ (towards a neighbouring Zr)", "isotope": "67Zn", "quadrupole_coupling_size_MHz": 18.4, "highest_NQR_line_MHz": 5.53}, "Zn2": {"Vzz_1e21_V_per_m2": -7.31, "asymmetry": 0.33, "Vzz_axis": "along ⟨110⟩ (towards a neighbouring Ni)", "isotope": "67Zn", "quadrupole_coupling_size_MHz": 21.6, "highest_NQR_line_MHz": 6.34}, "Zn3": {"Vzz_1e21_V_per_m2": 4.38, "asymmetry": 0.76, "Vzz_axis": "along ⟨110⟩", "isotope": "67Zn", "quadrupole_coupling_size_MHz": 12.9, "highest_NQR_line_MHz": 3.55}}}, "ground_state": {"method": "r²SCAN", "program": "our DFT code", "energy_above_hull_meV_per_atom": 0, "magnetic_order": "none"}, "notes_on_the_results": {"notes": ["At Ni, a coarser mesh of k-points may change the gradient by up to a quarter, or by 0.04 × 10²¹ V/m² where it is small."]}, "run_times": {"this_property": ["Our DFT code, r²SCAN single point with electric field gradients, 2 runs (46 atoms): 26 s (5×5×5 k-mesh) and 30 s (6×6×6 k-mesh) on 16 vCPUs (AMD EPYC)."]}}